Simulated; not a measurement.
{"formula": "CoGeOS", "space_group": "P2_1/m", "property": "electronic permittivity and Born charges", "method": {"name": "HSE06 perturbation theory, with the ions held, on the structure from r²SCAN+rVV10, in its magnetic order", "program": "dft", "known_error": "In our tests of HSE06 on 15 magnetic insulators, beside four in which it gave no value or didn't finish, the electronic permittivity was typically 6% from the measured one, and no crystal's mean error was much over 10%, except in two compounds of Eu, whose values were 20 and 51% too high, but no tested crystal was made of layers or chains."}, "notes": ["The indices and the reflectance, at normal incidence, hold well below the gap and above the vibrations, and the polarisability is by Clausius and Mossotti's relation. A single permittivity is a mean over directions, and the single index and the reflectance follow from the mean electronic permittivity. The principal indices are listed lowest first, and the birefringence is their spread.", "Tensors have x along a and y in the plane of a and b, and a Born tensor is that of the atom at its site's listed position, with a row for each direction of the field.", "The remaining notes are on the crystal's structure and ground state.", "Without a U, the gap in r²SCAN+rVV10 of a compound with moments on an open d shell can be several times too narrow.", "r²SCAN+rVV10 can choose the wrong magnetic order, or give one to a crystal that really has none."], "caution": "Some of these results are doubtful; see the notes after them.", "values": {"electronic_permittivity": 6.83, "refractive_index": 2.61, "principal_refractive_indices": [2.098, 2.626, 3.032], "birefringence": 0.934, "reflectance_below_the_gap": 0.199, "electronic_polarisability_Å3_per_formula_unit": 10.8, "electronic_permittivity_tensor": [[6.89, 0, 0.01], [0, 9.19, 0], [0.01, 0, 4.4]], "born_charges_e": [{"site": "Co", "mean": 2.29, "tensor": [[2.7, 0, -0.01], [0, 3.36, 0], [0.05, 0, 0.81]]}, {"site": "Ge", "mean": 2.61, "tensor": [[2.82, 0, 0], [0, 2.69, 0], [0, 0, 2.31]]}, {"site": "O", "mean": -2.58, "tensor": [[-2.82, 0, -0.01], [0, -2.66, 0], [0, 0, -2.27]]}, {"site": "S", "mean": -2.31, "tensor": [[-2.7, 0, 0.01], [0, -3.39, 0], [-0.06, 0, -0.85]]}]}, "structure": {"cell": {"a": 3.462, "b": 3.342, "c": 11.817, "beta": 92.03}, "sites": [["Co", "2e", 0.2149, 0.25, 0.0698], ["Ge", "2e", 0.7612, 0.25, 0.5921], ["O", "2e", 0.2504, 0.25, 0.5035], ["S", "2e", 0.2606, 0.25, 0.8815]], "relaxed_in": "r²SCAN+rVV10", "starting_structure": "a calculated one from the Open Quantum Materials Database"}, "ground_state": {"method": "r²SCAN+rVV10", "program": "dft", "energy_above_hull_meV_per_atom": 370, "magnetic_order": "antiferromagnetic"}, "notes_on_the_results": {"notes": ["For one entry of the Born tensor of the site S, r²SCAN+rVV10 gives −0.71 e and HSE06 gives −3.39 e. So large a difference is rare in our runs, and either calculation's Born charges may be far off, as may any figure that rests on them.", "Light that passes straight through the layers has indices of 2.626 and 3.032, which differ by 0.406.", "Where the gap without exact exchange is narrow or closed, as it is here, HSE06's electronic permittivity can be far off.", "The structure's stability wasn't tested in HSE06. In r²SCAN+rVV10 a vibration at Γ is imaginary, at 26i cm⁻¹.", "The remaining notes are on the crystal's structure and ground state.", "The crystal's relaxation began in space group P4/nmm with 8 atoms in the primitive cell, and didn't keep that symmetry."]}, "run_times": {"this_property": ["HSE06 single point (16 atoms, 36 k-points, spin-polarised): 80 s on 16 vCPUs (AMD EPYC).", "HSE06 DFPT permittivity and Born charges with their ground state (16 atoms, 36 k-points, further k-points of its own for the field's response, spin-polarised): 9.1 min on 32 vCPUs (AMD EPYC).", "Together these used 5.2 vCPU-hours."]}}